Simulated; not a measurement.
{"fragment": "SiH2I", "formula": "SiH2I", "covered_by": "I*, 6 in the cell, or 5.1 a nm²", "face": "CoSi(100)", "about": "Part of a network of reactions for the thermal atomic layer deposition of CoSi on itself. The slab was cut from the crystal at rev-vdW-DF2's lattice (a = 4.419 Å), and is 7.5 Å thick, with its lowest 50% of atoms held and Co and Si outermost. In rev-vdW-DF2 it had the lowest surface energy, by only 1 to 3%, of 29 endings of 6 low-index faces that aren't polar, each in its smallest cell, at chemical potentials midway between those of the film's equilibria with its two neighbouring solids. In rev-vdW-DF2's tests of this slab with Cl, CO and an adatom, a finer k-mesh than the energies' moved an energy of adsorption by up to 0.008 eV (0.5%), a wider cell (where the site was the same) by 0.005 eV (0.3%), and more held layers by 0.01 eV (0.7%), where the percentages are of those energies' mean size. The clean slab has no moment in rev-vdW-DF2, but r²SCAN+rVV10 has a magnetic state that is 20 meV an atom lower, which isn't used.", "method": "Plane-wave PAW DFT in our DFT code. rev-vdW-DF2 made the structures and vibrations, from starts that learned potentials proposed, and r²SCAN+rVV10, optB88-vdW and RPBE are single points on those structures. optB88-vdW is close kin to rev-vdW-DF2, so their agreement shows little. RPBE has no dispersion, so it binds large fragments too weakly, to the slab and to each other. A star marks what is adsorbed. Energies are electronic, with no zero-point energy unless they say so. PET-MAD ran with D3 dispersion. The slab is Co48Si48, with its lowest 48 atoms held, in a cell of 1.17 nm² by 25 Å, with a dipole correction. Its k-mesh is 2×2 shifted for structures and 3×3 for energies, which are extrapolated from a Gaussian smearing of 0.2 eV. Each energy had a search for lower electronic states. rev-vdW-DF2's also tested for a magnet, and the other methods have spin only where it found one. In a bond or a structure the slab's atoms are marked (s) and the layer's (l), and z is from the slab's highest atom under the layer alone. Atoms count as bonded within 1.22 times the sum of their covalent radii plus 0.1 Å, and hollows of different stacking aren't told apart. Wavenumbers are with the slab held still, so by the reduced mass the stretch of a bond to one of its atoms is too low, by up to about half where that atom is much the lighter. The layer is held still too, so the stretch of a heavy atom's bond to one of its light atoms can be several times too low. The layer's copies are spectators, and whatever the equation names is added to them. Every structure has that same count, which stay whole on the slab but are arranged anew, and its energy is taken against the layer alone, as its own search arranged it, which needn't be the lowest way. What is added can squeeze the spectators into the rest of a small cell, which can cost more than on a wide face at this coverage. Only a metal atom that is added, bare or in a complex, may bond to spectators, and not if one of its ligands is their like. Any other bond to one counts as another species, and so as another step. Whether such a layer would form, or last at a process's temperature, isn't tested here.", "the_layer_alone_in_rev-vdW-DF2": {"copies_by_their_bonds": {"I to 1 Co and 1 Si": 6}}, "known_errors": ["Against 9 binding energies of H, O and small molecules on Ru, Rh and Ir, derived from measurements, the mean absolute error was 0.33 eV (29% of the mean size) in rev-vdW-DF2, 0.49 (43%) in r²SCAN+rVV10, 0.33 (29%) in optB88-vdW and 0.29 (25%) in RPBE. In rev-vdW-DF2, all of them were too strong. RPBE's error is mostly that of NH₃ and two alkanes, which it binds too weakly or not at all. In rev-vdW-DF2, 7 differences between them of over 0.2 eV (0.61 on average) were 25% off, and 100% had the right sign. So rev-vdW-DF2 missed our pass mark (0.2 eV and 25%, with differences under 50% off and 85% right in sign). Trends between faces are barely tested. No measured case had a halogen, a precursor or a large ligand, or was on Mo or a compound.", "That check is of clean faces. Among spectators only two values were checked, water's binding among O on Ru and CO's barrier to burning among O on Rh (with 0.44 of a layer, against the measured 0.5), and the mean absolute error was 0.18 eV (20% of the mean size) in rev-vdW-DF2, 0.33 (37%) in r²SCAN+rVV10, 0.18 (21%) in optB88-vdW and 0.27 (30%) in RPBE. These are too few for a pass.", "A lower arrangement may exist. A fragment that is no step's reactant has seldom had such a start.", "Of 161 random states and tops on covered faces, a search twice as long from another seed found one lower by over 0.1 eV for 29 (18%), by 1.12 eV at most, and only a higher one for 25. It found one for 1 of the 2 that had none.", "In 14 random cases with no spin in the narrower cells, VASP's r²SCAN+rVV10 gave the saddles' heights over their two ends within 0.008 eV of this program's on average (1.0% of their mean size), and 0.04 eV at worst."], "search": "The learned potential PET-MAD relaxed 68 starts, and then 32 changes to the lowest. Some were set aside, as it bonded to a spectator (35 starts); a spectator rose out of contact with the slab (3 starts); it broke up (1 start). Another learned potential relaxed the lowest again. DFT relaxed 5 of the proposed structures.", "reaction": "SiH4(g) + HI(g) → SiH2I* + 1.5 H2(g)", "its_energy_eV": {"covered": {"rev-vdW-DF2": -0.66, "r²SCAN+rVV10": -0.79, "optB88-vdW": -0.44, "RPBE": 0.71, "range": "1.50 eV, 231% of their mean size (0.35 eV without RPBE)", "signs": "differ, but only by RPBE's"}, "clean": {"rev-vdW-DF2": -2.73, "r²SCAN+rVV10": -3.03, "optB88-vdW": -2.54, "RPBE": -1.78}}, "rise_from_the_clean_face_eV": {"rev-vdW-DF2": 2.07, "r²SCAN+rVV10": 2.23, "optB88-vdW": 2.1, "RPBE": 2.49, "range": "0.42 eV, 19% of their mean size (0.16 eV without RPBE)", "signs": "agree"}, "in_rev-vdW-DF2": {"bonded": "Si to 2 Co and 2 Si; H to 1 Co", "bonded_on_the_clean_face": "Si to 2 Co and 2 Si; H to 1 Co; I to 1 Co and 1 Si", "bonds_to_the_slab_Å": {"Si1–Co(s)": [2.25, 2.39], "Si1–Si(s)": [2.75, 2.83], "H3–Co(s)": [1.55]}, "own_bonds_Å": {"Si1–H2": 1.49, "Si1–H3": 1.77, "Si1–I4": 2.52}, "bader_charge_e": 0.05, "bader_charges_e": {"Si1": 1.48, "H2": -0.61, "H3": -0.37, "I4": -0.45}, "work_function_eV": {"the_layer_alone": 5.25, "with_it": 5.11}, "wavenumbers_cm-1": "37 57 88 186 248 364 472 603 776 906 1766 2094", "to_the_nearest_spectators_Å": ["H2–I(l) 2.71", "H3–I(l) 3.30", "I4–I(l) 3.68"], "structure_Å": "Si1 0.00 0.00 1.46; H2 0.40 1.29 2.10; H3 -1.75 0.23 1.46; I4 -0.07 -1.27 3.64; Co(s) 0.90 -0.46 -0.70; Si(s) -0.18 1.72 -0.78; Si(s) -0.64 -2.15 -0.12; Co(s) -1.64 0.00 -0.07; I(l) 1.96 3.49 2.39; I(l) -4.63 1.60 2.31; I(l) 1.81 -4.12 2.25"}, "run_times": ["a search for a fragment's layers with the learned potential PET-MAD (108 atoms): 1,968 s on 16 vCPUs (AMD EPYC).", "anneals by molecular dynamics, and relaxations with a learned potential, and not DFT (102 atoms): 133 s on one shared H100.", "relaxations with a learned potential, and not DFT, 2 runs (102 to 106 atoms): 1 to 2 s each on one shared H100.", "rev-vdW-DF2 relaxation of a slab in our DFT code, 10 runs (102 to 106 atoms): 78 to 294 s each on 16 vCPUs (AMD EPYC, Intel Xeon).", "rev-vdW-DF2 single point on a slab in our DFT code, with a search for lower electronic states, 5 runs (102 to 106 atoms): 61 to 942 s each on 16 vCPUs (AMD EPYC, Intel Xeon).", "a search for a fragment's poses with the learned potential PET-MAD (100 atoms): 354 s on 16 vCPUs (AMD EPYC).", "a search for a fragment's poses among spectators with the learned potential PET-MAD (106 atoms): 317 s on 16 vCPUs (Intel Xeon).", "r²SCAN+rVV10 single point on a slab in our DFT code, with a search for lower electronic states, 2 runs (102 to 106 atoms): 173 to 188 s each on 16 vCPUs (AMD EPYC).", "optB88-vdW single point on a slab in our DFT code, with a search for lower electronic states, 2 runs (102 to 106 atoms): 50 to 128 s each on 16 vCPUs (AMD EPYC, Intel Xeon).", "RPBE single point on a slab in our DFT code, with a search for lower electronic states, 2 runs (102 to 106 atoms): 47 to 82 s each on 16 vCPUs (AMD EPYC, Intel Xeon).", "rev-vdW-DF2 force constants of an adsorbate by finite differences in our DFT code (106 atoms): 729 s on 16 vCPUs (Intel Xeon)."]}